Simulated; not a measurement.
{"formula": "K2V3O8", "space_group": "P4bm", "property": "a calculation that gave no result", "of": {"calculation": "magnetocrystalline anisotropy", "settings": {"functional": "r2SCAN", "self-consistent": false}}, "method": {"name": "magnetocrystalline anisotropy, for the crystal as relaxed in r²SCAN+U (U = 1 eV on V)", "program": "dft"}, "notes": ["The remaining notes are on the crystal's structure and ground state.", "r²SCAN+U can choose the wrong magnetic order, or give one to a crystal that really has none.", "A U can give moments to a compound with one d electron that really has none, as it does the metal SrVO₃, and VO₂, whose ions really pair."], "caution": "The crystal's structure or ground state is in some doubt; see the notes after the results.", "structure": {"cell": {"a": 8.872, "c": 5.282}, "sites": [["K", "4c", 0.1691, 0.6691, 0], ["V", "2a", 0, 0, 0.461], ["V", "4c", 0.3659, 0.8659, 0.4685], ["O", "2a", 0, 0, 0.7639], ["O", "2b", 0.5, 0, 0.3465], ["O", "4c", 0.3693, 0.8693, 0.7777], ["O", "8d", 0.0866, 0.1921, 0.3533]], "relaxed_in": "r²SCAN+U (U = 1 eV on V)", "starting_structure": "a calculated one from the Materials Project"}, "ground_state": {"method": "r²SCAN+U", "program": "dft", "energy_above_hull_meV_per_atom": 0, "magnetic_order": "ferromagnetic", "kind_of_order_is_decided_in_this_method": false}, "notes_on_the_results": {"notes": ["The anisotropy is not settled, since the spins' response to spin–orbit coupling could not be solved in second variation. Self-consistent runs, which don't need that response, weren't made.", "The remaining notes are on the crystal's structure and ground state.", "The magnetic order is undecided, since the lowest states are too close to rank with confidence."]}, "run_times": {"this_calculation": ["r²SCAN single point with force-theorem magnetic anisotropy, stopped by an error (26 atoms, 45 k-points, spin-polarised): 97 s on 16 vCPUs (AMD EPYC).", "r²SCAN single point (26 atoms, 45 k-points, spin-polarised): 85 s on 4 vCPUs (AMD EPYC).", "pymatgen, Ewald sums of magnetic dipoles: 1 s on 4 vCPUs (AMD EPYC).", "Together these used 32 vCPU-minutes."]}}